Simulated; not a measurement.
{"formula": "(NH4)2CrF6", "space_group": "P-3m1", "property": "band gap", "method": {"name": "HSE06, without phonons or spin–orbit coupling", "program": "dft", "known_error": "In our tests on 44 magnetic insulators of 3d metals, HSE06 missed the measured gap, mostly an edge of absorption, by 0.7 eV on average, and was usually too wide."}, "notes": ["The least direct gap is taken within one spin.", "Excitations within a partly filled d shell can absorb light far below this gap.", "The remaining notes are on the crystal's structure and ground state.", "r²SCAN+U+rVV10 can choose the wrong magnetic order, or give one to a crystal that really has none."], "caution": "The crystal's structure or ground state is in some doubt; see the notes after the results.", "values": {"band_gap_eV": 3.17, "gap_type": "indirect", "valence_top_at": "M", "conduction_bottom_at": "Γ", "least_direct_gap_eV": 3.2, "least_direct_gap_at": "M", "sizes_of_the_largest_moments_within_atomic_spheres_μB": {"Cr": 1.64}}, "structure": {"cell": {"a": 5.787, "c": 4.605}, "sites": [["N", "2d", "1/3", "2/3", 0.2956], ["H", "2d", "1/3", "2/3", 0.0736], ["H", "6i", 0.2373, 0.7627, 0.3702], ["Cr", "1a", 0, 0, 0], ["F", "6i", 0.15, 0.85, 0.7737]], "relaxed_in": "r²SCAN+U+rVV10 (U = 1 eV on Cr)", "starting_structure": "a calculated one from the Open Quantum Materials Database"}, "ground_state": {"method": "r²SCAN+U+rVV10", "program": "dft", "energy_above_hull_meV_per_atom": 60, "band_gap_eV": 1.1, "magnetic_order": "ferromagnetic", "kind_of_order_is_decided_in_this_method": false}, "notes_on_the_results": {"notes": ["Both edges belong to the majority spin.", "The remaining notes are on the crystal's structure and ground state.", "The magnetic order is undecided, since the lowest states are too close to rank with confidence.", "The gap depends on the order: in r²SCAN+U+rVV10 and on the same k-points, another state, with opposed spins and no net moment, has a gap that is 0.12 eV wider."]}, "run_times": {"this_property": ["HSE06 single point with band energies (17 atoms, 60 k-points, bands at 3 k-points, spin-polarised): 24 s on 16 vCPUs (Intel Xeon)."]}}